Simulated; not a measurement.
{"formula": "BaGa", "space_group": "R-3m", "property": "Bader charges", "method": {"name": "r²SCAN+rVV10, with Bader's analysis of the density", "program": "our DFT code", "known_error": "In our tests on over 100 crystals, our DFT code's and VASP's mean charges of an element differed by 0.01 e in the median, and by about 0.3 e at most, in perchlorates, where our DFT code's match a calculation with all the electrons."}, "notes": ["A Bader charge is not an oxidation state: in a salt it's usually smaller, and in an alloy it also counts how the atoms share the space.", "Our own script averages the atoms' charges, and gives any maximum of the density on a bond between two like atoms of a non-metal or metalloid to those atoms.", "Electrons between the atoms, as in an electride, count as an atom's unless the density has a maximum there."], "caution": "The crystal's structure or ground state is in some doubt; see the notes after the results.", "structure": {"cell": {"a": 4.42, "c": 27.345}, "sites": [["Ba", "6c", 0, 0, 0.087], ["Ga", "6c", 0, 0, 0.3333]], "relaxed_in": "r²SCAN+rVV10", "starting_structure": "a calculated one from the Alexandria database"}, "values": {"mean_charges_e": {"Ba": 0.76, "Ga": -0.76}, "mean_basin_volumes_Å3": {"Ba": 49.1, "Ga": 28.0}}, "ground_state": {"method": "r²SCAN+rVV10", "program": "our DFT code", "energy_above_hull_meV_per_atom": 18, "magnetic_order": "none"}, "notes_on_the_results": {"notes": ["The remaining notes are on the crystal's structure and ground state.", "The crystal lies 18 meV per atom above another structure of this formula, one built by analogy with a form of EuGa, in space group P-1."]}, "run_times": {"this_property": ["Our DFT code, r²SCAN+rVV10 single point with Bader charges (4 atoms, 1,350 k-points): 23 s on 4 vCPUs (AMD EPYC)."]}}